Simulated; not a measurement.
{"formula": "Li4Dy3ScSe8", "space_group": "R-3m", "property": "refractive index and optical absorption", "method": {"name": "r²SCAN by independent particles, moved to HSE06's gap, without excitons, local fields, phonons or spin–orbit coupling", "program": "our DFT code", "known_error": "We have no test with 4f electrons held in the core, and in our tests on 54 other crystals with direct gaps over 1.2 eV, it missed the refractive index measured below the gap by 3% on average."}, "notes": ["The 4f electrons of Dy are held in the core, so every transition from or to them is missing, and the real crystal can absorb light below these onsets.", "The onsets share the error of HSE06's gap. In our tests on six semiconductors with 4f electrons in the core, HSE06's gap was narrower than the measured one, mostly an edge of absorption, by 0.35 eV on average and by up to 0.6.", "The remaining notes are on the crystal's structure and ground state.", "Dy is calculated as trivalent, with its 4f electrons held in the core, so their moment and levels are left out. Its PAW file is pslibrary's, regenerated with an added f projector that was set by agreement with VASP.", "The gap in r²SCAN is typically 20 to 30% too narrow, by our tests."], "values": {"refractive_index_at_long_wavelengths": 2.51, "electronic_permittivity": 6.31, "refractive_index_at_589_nm": 2.71, "refractive_index_at_589_nm_by_polarisation": {"across c": 2.77, "along c": 2.59}, "birefringence_at_long_wavelengths": 0.127, "birefringence_at_589_nm": 0.186, "abbe_number": null, "onset_of_direct_absorption_at_1_per_μm_eV": 2.98, "onset_above_band_gap_eV": 0.76, "onset_of_direct_absorption_at_10_per_μm_eV": 3.42, "direct_absorption_at_589_nm_per_μm": 0, "efficiency_of_an_ideal_solar_cell_0.5_μm_thick_by_direct_absorption_percent": 5.3}, "structure": {"cell": {"a": 8.016, "c": 19.398}, "sites": [["Li", "3a", 0, 0, 0], ["Li", "9e", 0.5, 0, 0], ["Dy", "9d", 0.5, 0, 0.5], ["Sc", "3b", 0, 0, 0.5], ["Se", "6c", 0, 0, 0.2511], ["Se", "18h", 0.1615, 0.8385, 0.5824]], "relaxed_in": "r²SCAN", "starting_structure": "a calculated one from the Alexandria database"}, "ground_state": {"method": "r²SCAN", "program": "our DFT code", "energy_above_hull_meV_per_atom": 7, "magnetic_order_without_4f_moments": "none"}, "notes_on_the_results": {"notes": ["Every transition is moved up by 0.46 eV, which makes the least direct gap 2.23 eV, as in HSE06. That is also its band gap, to within 0.02 eV. The calculated cell is nearly 4 copies of a smaller one, whose bands it folds together, so the least direct gap here may be an indirect gap of that smaller cell.", "The transition across r²SCAN's least direct gap, at Γ in this cell's folded zone, is forbidden or nearly so: its Kane energy 2|p|²/m is under 0.01 eV. The first transition at that point whose mean Kane energy is 1 eV or more lies 1.19 eV higher.", "Direct absorption that is under 1 per μm, but can still matter in a thick piece, begins at the least direct gap of 2.23 eV.", "Some polarisation reaches 1 per μm at 2.91 eV, and at 3.36 eV all of them do, a spread of 0.45 eV. By axis, it is first reached at 2.91 eV across c and 3.36 eV along c.", "Up to 9 eV, the mean ε₂, smoothed by 0.1 eV, has peaks of 10 at 3.7 eV and 9.2 at 6.6 eV.", "The mean index rises by 0.1933 from 656 to 486 nm, for an Abbe number of 8.9, which doesn't count, since the crystal absorbs at or near those wavelengths.", "Sunlight (AM1.5G) offers 10.3 mA/cm² above the band gap of 2.22 eV, of which a film 500 nm thick on a mirror, with no reflection at its front, absorbs 3.1. With only the radiative loss of a perfect absorber with that gap, a film's efficiency would be 5.3%."]}, "run_times": {"this_property": ["Our DFT code, HSE06 single point with band energies (16 atoms, 3×3×3 k-mesh, bands at 4 k-points): 2.8 min on 16 vCPUs (Intel Xeon).", "Our DFT code, r²SCAN single point with independent-particle optics (16 atoms, 4×4×4 k-mesh, 180 bands, k·p interpolation between the k-points): 99 s on 4 vCPUs (Intel Xeon).", "Our DFT code, r²SCAN single point with independent-particle optics (16 atoms, 4×4×4 k-mesh, 1 k-point for the optics, 47 empty bands): 34 s on 4 vCPUs (Intel Xeon).", "Together these used 54 vCPU-minutes."]}}